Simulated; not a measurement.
{"formula": "Sr3WO5Cl2", "space_group": "Cmcm", "property": "spin–orbit splittings at the band edges", "method": {"name": "r²SCAN with spin–orbit coupling", "program": "dft", "known_error": "In our tests on 11 semiconductors with no atom heavier than tellurium, r²SCAN's split-off energies were typically 5% under the measured ones (in Carrier and Wei, arXiv:cond-mat/0403409), while its gaps are usually too narrow, and its spin splittings have had only one test against measurement (Sakano et al., arXiv:1205.3005)."}, "notes": ["The bands, and so the gap, were made self-consistent with spin–orbit coupling, with no atom moved.", "The crystal has an inversion, which with time reversal keeps every level twofold, so no band's spins are split.", "Coordinates of k are in the reciprocal axes of the conventional cell.", "The remaining notes are on the crystal's structure and ground state.", "In a wide-gap oxide of Ti, V, Nb, Ta, Mo or W, the gap in r²SCAN is typically 0 to 15% below the measured edge of absorption, by our tests."], "values": {"r²SCAN_gap_without_the_coupling_eV": 4.02, "r²SCAN_gap_with_the_coupling_eV": 4.0, "valence_top_at": "Γ", "conduction_bottom_at": "near k = (0, 0.42, 0)", "valence_spin_splitting_meV": 0, "valence_spin_splitting_coefficient_α_eV_Å": 0, "conduction_spin_splitting_meV": 0, "conduction_spin_splitting_coefficient_α_eV_Å": 0}, "structure": {"cell": {"a": 5.631, "b": 12.945, "c": 11.17}, "sites": [["Sr", "4c", 0, 0.0924, 0.25], ["Sr", "8f", 0, 0.3429, 0.0412], ["W", "4c", 0, 0.755, 0.25], ["O", "4c", 0, 0.8892, 0.25], ["O", "16h", 0.2299, 0.2829, 0.6336], ["Cl", "4a", 0, 0, 0], ["Cl", "4c", 0, 0.4979, 0.25]], "relaxed_in": "r²SCAN", "starting_structure": "a guess, made by putting other elements into another crystal's structure, and relaxing or resizing it with learned potentials"}, "ground_state": {"method": "r²SCAN", "program": "dft", "energy_above_hull_meV_per_atom": 0, "magnetic_order": "none"}, "notes_on_the_results": {"notes": ["Without the coupling, neither edge is a threefold level that lies clear of the other bands, so no split-off energy is given."]}, "run_times": {"this_property": ["r²SCAN+SOC single point with band energies (22 atoms, 24 k-points, with a search for the band edges over many further k-points): 27 s on 16 vCPUs (Intel Xeon)."]}}